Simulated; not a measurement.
{"formula": "BaFeSi4O10", "space_group": "P4/ncc", "property": "relaxed structure and ground state", "method": {"name": "PBE+U (U = 3.5 eV on Fe)", "program": "dft", "in_general": "The crystal is relaxed with density functional theory in a plane-wave PAW code, using PBE+U, with spin. That is PBE, a GGA functional, with Dudarev's U of 2.4 eV on V, 2.8 eV on Cr, 3.9 eV on Mn, 3.5 eV on Fe, 3.32 eV on Co, 6.2 eV on Ni, 4.38 eV on Mo and 6.2 eV on W. DFT starts from a learned potential's guess (PET-MAD or PET-OMat) where that lies near the starting structure, and from the starting structure too where the guess goes far. A few collinear magnetic orders are tried wherever a moment survives, and the relaxation keeps the starting symmetry unless such an order, or an order of the orbitals, lowers it. All this is at 0 K, for perfectly ordered crystals, without zero-point energy, spin–orbit coupling or long-range dispersion forces. Each U acts on the metal's d orbitals, made orthogonal to its neighbours' orbitals. The values are those that Wang et al. use (2021, Sci. Rep. 11, 15496), but we refitted V's, Cr's and Fe's to measured enthalpies, since theirs act on other orbitals and are too strong on these. With a U the d electrons can settle in several states. So where a magnetic ion's electrons have a choice of orbitals, or a magnet has little or no gap, the DFT code searches for the lowest state within the cell. Where its orbitals have less symmetry than the crystal, the atoms are free to follow.", "caveats": ["The reference energies of O₂, F₂, Cl₂ and each metal with a U, and most values of U, were fitted to measured formation enthalpies, which may have included this crystal's."]}, "caution": "Some of these results are doubtful; see the notes after them.", "structure": {"origin_choice": 2, "cell": {"a": 7.612, "c": 16.442}, "sites": [["Ba", "4b", 0.75, 0.25, 0], ["Fe", "4c", 0.25, 0.25, 0.0945], ["Si", "16g", 0.0153, 0.069, 0.3448], ["O", "8f", 0.5313, 0.4687, 0.25], ["O", "16g", 0.0033, 0.2178, 0.8625], ["O", "16g", 0.0196, 0.1173, 0.0915]], "relaxed_in": "PBE+U (U = 3.5 eV on Fe)", "starting_structure": "a measured one from the Crystallography Open Database", "before_relaxation": {"space_group": "P4/ncc", "origin_choice": 2, "cell": {"a": 7.516, "c": 16.077}, "sites": [["Ba", "4b", 0.75, 0.25, 0], ["Fe", "4c", 0.25, 0.25, 0.092], ["Si", "16g", 0.0191, 0.0646, 0.3452], ["O", "8f", 0.5258, 0.4742, 0.25], ["O", "16g", 0.0025, 0.2223, 0.8623], ["O", "16g", 0.0254, 0.1085, 0.09]]}}, "values": {"volume_Å3_per_atom": 14.89, "density_g_per_cm3": 3.25, "formation_energy_eV_per_atom": -2.995, "band_gap_eV": 3.53, "least_direct_gap_eV": 3.53, "magnetic_order": "ferromagnetic", "net_spin_moment_μB_per_formula_unit": 4.0, "largest_atomic_spin_moment_μB": 3.4}, "measured": ["Measured at an unlisted temperature: a = 7.516 Å and c = 16.077 Å (Hazen and Burnham, American Mineralogist 59, 1166, 1974; COD 9000418). The relaxed volume is 4.9% larger. In the measured cell, the relaxed fractional coordinates put every atom within 0.09 Å of its measured place."], "notes_on_the_results": {"notes": ["Relaxed BaFeSi₄O₁₀: space group P4/ncc, 64 atoms in the primitive cell, 14.89 Å³ per atom, 3.25 g/cm³", "Neighbours: Ba has 8 O (4 at 2.74 and 4 at 2.98 Å) [4 more O at 3.63 Å]. Fe has 4 O at 2.02 Å [FeO₄ square]. Si has 4 O (1 at 1.60, 1 at 1.62 and 2 at 1.65 Å) [SiO₄ tetrahedron, angles 105 to 115°]. O1 has 2 Si at 1.62 Å (177° apart). O2 has 2 Si at 1.65 Å (151° apart) and 1 Ba at 2.98 Å. O3 has 1 Si at 1.60 Å, 1 Fe at 2.02 Å (Si–O–Fe 131°) and 1 Ba at 2.74 Å. The shortest Si–Si distance is 3.19 Å, Fe–Si 3.31 Å and Ba–Si 3.53 Å.", "Formation energy: −2.995 eV per atom, from bcc Ba (space group Im-3m), Fe's fitted energy, Si (space group Fd-3m) and O₂'s fitted energy.", "Magnetism: undecided, since the lowest states are too close to rank with confidence. One has opposed spins and no net moment, and the results here are for another, which is ferromagnetic, with a net moment of 4.00 μB per formula unit (μ₀M = 0.196 T). The moments within atomic spheres, whose radii are about 0.4 of each atom's shortest bond and so grow with it, are Fe 3.40, O3 0.04 μB.", "This is the lowest state found from seven collinear starts. The gap depends on the order: in PBE+U and on the same k-points, the other state, with opposed spins and no net moment, has a gap that is 0.10 eV wider.", "Occupations of the d shells' natural orbitals, out of 1 for each spin, with U = 3.5 eV on Fe: Fe, majority 1.00 × 3, 0.99, 0.97 and minority 0.94, 0.17, 0.06, 0.03 × 2.", "These electrons may settle in several states, and this is the lowest that a search found in this cell.", "Band gap (PBE+U): 3.53 eV, direct, at Γ. Both edges belong to the majority spin."]}, "run_times": {"this_calculation": ["The learned potential PET-OMat, first guess at the structure, which DFT may not use (64 atoms): 10 s on 4 vCPUs (AMD EPYC).", "PBE+U single point, 5 runs (spin-polarised): from 22 s (64 atoms, 18 k-points) to 56 s (64 atoms, 75 k-points) on 16 vCPUs (AMD EPYC), summing to 2.8 min.", "PBE+U single point, 7 runs (64 atoms, 8 k-points, light settings): from 13 s to 26 s (spin-polarised) on 4 vCPUs (AMD EPYC), summing to 2.5 min.", "PBE+U search for the lowest filling of the orbitals (64 atoms, 4 k-points, spin-polarised, light settings): 76 s on 16 vCPUs (AMD EPYC).", "PBE+U search for the lowest filling of the orbitals (64 atoms, 4 k-points, spin-polarised, light settings): 21 s on 4 vCPUs (AMD EPYC).", "PBE+U relaxation (64 atoms, 18 k-points, spin-polarised, 6 steps): 44 s on 16 vCPUs (AMD EPYC).", "PBE+U single point (64 atoms, 18 k-points, spin-polarised): 25 s on 16 vCPUs (AMD EPYC).", "PBE+U single point with band energies, 2 runs (64 atoms, 75 k-points, spin-polarised): 26 s (bands at 3 k-points) and 31 s (bands at 16 k-points) on 16 vCPUs (AMD EPYC).", "Together these used 1.8 vCPU-hours."]}}